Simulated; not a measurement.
{"formula": "C3HAg2N3O3", "space_group": "C2/c", "property": "orbital make-up of the electronic states", "method": {"name": "r²SCAN+rVV10, with Löwdin's projections of the states", "program": "our DFT code", "known_error": "In our tests on 61 crystals, our DFT code and VASP agreed within 0.05 eV on a centre and 1 point on a share nine times in ten, but another choice of orbitals often changes a share by 10 to 60% of itself, and typically moves a centre by 0.1 eV, or by 0.3 for an early metal's d and 0.7 for a metal's p."}, "notes": ["Our DFT code projects the states on free atoms' orbitals, made orthogonal by Löwdin's method, and our own script averages over energy, so counts and shares are approximate.", "A shell's centre is the mean energy of the middle 80% of its filled states, over all its element's atoms, and its marks are the means around their 10% and 90% points. Its count includes its share of the bonds, so a formally empty shell has one too.", "Energies are from the valence-band top, and states are counted down to −12 eV. A shell may have gaps between its marks, so its centre is a mean and needn't be a level. Weight in a distant band can pull a mark far out, and the centre too.", "The shares of the highest filled and the lowest empty state are means over any states that are degenerate with them. Those within 0.3 eV can differ, since a flatter band nearby can outweigh that state.", "The remaining notes are on the crystal's structure and ground state.", "r²SCAN+rVV10 puts Cu's and Ag's filled d levels too high, so such a compound's gap is typically 0.6 to 1.1 eV too narrow, and can close."], "caution": "Some of these results are doubtful; see the notes after them.", "structure": {"cell": {"a": 12.666, "b": 12.972, "c": 6.404, "beta": 96.44}, "sites": [["Ag", "4a", 0, 0, 0], ["Ag", "4e", 0, 0.1807, 0.25], ["Ag", "8f", 0.0625, 0.4135, 0.5767], ["C", "8f", 0.1609, 0.1602, 0.6597], ["C", "8f", 0.1679, 0.3746, 0.1539], ["C", "8f", 0.2185, 0.0103, 0.2296], ["O", "8f", 0.083, 0.336, 0.0679], ["O", "8f", 0.0973, 0.2245, 0.5727], ["O", "8f", 0.199, 0.1043, 0.2126], ["N", "8f", 0.1423, 0.0581, 0.651], ["N", "8f", 0.1851, 0.4766, 0.1759], ["N", "8f", 0.246, 0.3078, 0.2323], ["H", "8f", 0.2318, 0.2296, 0.2235]], "relaxed_in": "r²SCAN+rVV10", "starting_structure": "a measured one from the Crystallography Open Database"}, "values": {"filled_shells": {"Ag 4d": {"electrons_per_atom": 9.8, "centre_eV": -2.46, "lower_mark_eV": -4.1, "upper_mark_eV": -1.0}, "C 2p": {"electrons_per_atom": 1.6, "centre_eV": -7.24, "lower_mark_eV": -10.4, "upper_mark_eV": -4.4}, "O 2p": {"electrons_per_atom": 4.7, "centre_eV": -4.07, "lower_mark_eV": -7.6, "upper_mark_eV": -1.4}, "N 2p": {"electrons_per_atom": 3.5, "centre_eV": -5.14, "lower_mark_eV": -10.2, "upper_mark_eV": -1.4}, "H 1s": {"electrons_per_atom": 0.4, "centre_eV": -8.99, "lower_mark_eV": -9.8, "upper_mark_eV": -5.5}}, "shares_within_0.3_eV_of_the_valence_band_top_percent": {"Ag 4d": 56, "O 2p": 18, "N 2p": 14, "C 2p": 1, "the rest": 11}, "shares_within_0.3_eV_of_the_conduction_band_bottom_percent": {"C 2p": 11, "O 2p": 9, "N 2p": 5, "Ag 4d": 4, "the rest": 71}, "shares_of_the_highest_filled_state_percent": {"Ag 4d": 56, "N 2p": 22, "O 2p": 7, "C 2p": 1, "the rest": 14}, "shares_of_the_lowest_empty_state_percent": {"C 2p": 11, "O 2p": 9, "Ag 4d": 4, "N 2p": 4, "the rest": 72}}, "ground_state": {"method": "r²SCAN+rVV10", "program": "our DFT code", "energy_above_hull_meV_per_atom": 67, "magnetic_order": "none"}, "notes_on_the_results": {"notes": ["What a shell has below the lowest energy that is counted, as in the 2s bands of N, O and F, is left out, so its count can be short. That limit may run through a band here, so the marks and centres of C 2p and N 2p may depend on it.", "The rest of the states lies in shells that aren't named, such as most elements' outer s, or in no orbital, as between the atoms. At the conduction-band bottom it is so large that the named shells are a poor description. Most metals' empty p shells aren't projected on, so their neighbours' counts and shares take in part of that weight."]}, "run_times": {"this_property": ["Our DFT code, r²SCAN+rVV10 single point with density of states (48 atoms, 36 k-points, 324-point k-mesh for the density of states): 93 s on 16 vCPUs (AMD EPYC)."]}}